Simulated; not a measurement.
{"formula": "BaCuSnSb", "space_group": "Cmcm", "property": "Bader charges", "method": {"name": "r²SCAN+rVV10, with Bader's analysis of the density", "program": "our DFT code", "known_error": "In our tests on over 100 crystals, our DFT code's and VASP's mean charges of an element differed by 0.01 e in the median, and by about 0.3 e at most, in perchlorates, where our DFT code's match a calculation with all the electrons."}, "notes": ["A Bader charge is not an oxidation state: in a salt it's usually smaller, and in an alloy it also counts how the atoms share the space.", "Our own script averages the atoms' charges, and gives any maximum of the density on a bond between two like atoms of a non-metal or metalloid to those atoms.", "Electrons between the atoms, as in an electride, count as an atom's unless the density has a maximum there.", "The values leave out spin–orbit coupling."], "structure": {"cell": {"a": 4.776, "b": 18.797, "c": 4.811}, "sites": [["Ba", "4c", 0, 0.1043, 0.25], ["Cu", "4c", 0, 0.3174, 0.25], ["Sn", "4c", 0, 0.7497, 0.25], ["Sb", "4c", 0, 0.4564, 0.25]], "relaxed_in": "r²SCAN+rVV10", "starting_structure": "a calculated one, made by putting other elements into a structure from the Materials Project or the Crystallography Open Database and relaxing it with the learned potential PET-OMat"}, "values": {"mean_charges_e": {"Ba": 1.25, "Cu": -0.33, "Sn": -0.21, "Sb": -0.7}, "mean_basin_volumes_Å3": {"Ba": 27.2, "Cu": 18.1, "Sn": 27.6, "Sb": 35.1}}, "ground_state": {"method": "r²SCAN+rVV10", "program": "our DFT code", "energy_above_hull_meV_per_atom": 31, "magnetic_order": "none"}, "run_times": {"this_property": ["Our DFT code, r²SCAN+rVV10 single point with Bader charges (8 atoms, 448 k-points): 40 s on 16 vCPUs (AMD EPYC)."]}}